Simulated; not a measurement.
{"formula": "Si", "space_group": "Cmcm", "property": "relaxed structure and formation energy", "method": {"name": "r²SCAN", "program": "dft", "known_error": "On elements in our tests, it missed measured volumes by 1.5% on average. Its competing phases and elements may have used any of our builds. Put on one zero, their energies agreed within 0.13 meV per atom in nine of ten, but about one magnetic run in fifty ended in another state."}, "notes": ["A learned potential took the relaxation's first steps, and DFT finished it. No distortion of lower symmetry was looked for, except any that an order of spins or orbitals brings, so the crystal may be unstable against one.", "The hull is built from a list of measured and predicted phases of these elements, in the same method. Most of those were relaxed by a learned potential and then loosely by DFT, which in a few left the potential's cell as it was.", "A label such as Si1 counts that element's sites, in the structure's order.", "A crystal with this formula and space group has been made, but this one began from another, predicted structure, and needn't have the same arrangement of atoms.", "The formation energy is relative to diamond Si.", "The gap in r²SCAN is typically 20 to 30% too narrow, by our tests."], "values": {"formation_energy_eV_per_atom": 0.13, "energy_above_hull_meV_per_atom": 130, "cohesive_energy_eV_per_atom": 4.54, "band_gap_eV": 1.39, "gap_is_direct": false, "least_direct_gap_eV": 1.41, "density_g_per_cm3": 2.0, "volume_Å3_per_atom": 23.3, "magnetic_order": "none", "dimensions_of_bonding": 3, "is_polar": false, "nearest_neighbours_Å": {"Si–Si": 2.32}, "neighbours": {"Si1 and Si6": "4 Si at 2.32 to 2.35 Å [tetrahedron, angles 105 to 113°]", "Si2, Si4, Si7 and Si9": "4 Si at 2.33 to 2.40 Å", "Si3 and Si5": "4 Si at 2.32 to 2.37 Å [tetrahedron, angles 107 to 115°]", "Si8": "4 Si (1 at 2.37, 2 at 2.39 and 1 at 2.46 Å) [tetrahedron, angles 101 to 122°]"}}, "measured": ["Measured on Si (cubic, Fd-3m): band gap 1.12 eV (298 K).", "Measured on Si (Fd-3m): band gap 1.14 eV (undoped).", "Measured on Si (phase not stated): band gap 1.12 eV (indirect, intrinsic).", "Measured on Si (Fd-3m): cohesive energy 446 kJ/mol (enthalpy of atomisation at 298 K).", "Measured on Si (phase not stated): cohesive energy 454 kJ/mol (formation enthalpy of monatomic gas).", "Measured on Si (Fd-3m): density 2.33 g/cm³ (bulk).", "Measured on Si (Fd-3m): density 2.3 g/cm³ (298 K, rounded value).", "Measured on Si (phase not stated): smallest direct gap 3.4 eV (4.2 K, at the Γ point).", "Measured on Si (phase not stated): smallest direct gap 3.4 eV (4 K).", "Measured on Si (Fd-3m): smallest direct gap 3.37 eV (0 K, at Gamma point).", "Measured on Si (Fd-3m): volume 20.02 Å³/atom (300 K, diffraction).", "Measured on Si (Fd-3m): volume 20.02 Å³/atom (298 K, diffraction)."], "structure": {"cell": {"a": 16.747, "b": 12.817, "c": 9.988}, "sites": [["Si", "4c", 0, 0.1446, 0.25], ["Si", "8e", 0.399, 0, 0], ["Si", "8f", 0, 0.2486, 0.0603], ["Si", "8f", 0, 0.4214, 0.1312], ["Si", "8g", 0.0708, 0.8722, 0.25], ["Si", "8g", 0.1158, 0.045, 0.25], ["Si", "16h", 0.1191, 0.2126, 0.5594], ["Si", "16h", 0.1761, 0.3755, 0.6267], ["Si", "16h", 0.1923, 0.0817, 0.0591]], "relaxed_in": "r²SCAN", "before_relaxation": {"source": "a calculated one from the Alexandria database", "space_group": "Cmcm", "cell": {"a": 16.812, "b": 12.858, "c": 10.023}, "sites": [["Si", "4c", 0, 0.1445, 0.25], ["Si", "8e", 0.399, 0, 0], ["Si", "8f", 0, 0.2484, 0.0602], ["Si", "8f", 0, 0.4214, 0.1311], ["Si", "8g", 0.0708, 0.8722, 0.25], ["Si", "8g", 0.1159, 0.045, 0.25], ["Si", "16h", 0.119, 0.2126, 0.5594], ["Si", "16h", 0.1761, 0.3755, 0.6267], ["Si", "16h", 0.1923, 0.0817, 0.059]]}}, "notes_on_the_results": {"notes": ["Another structure of this formula, a measured one (COD 4104917) in space group Fd-3m, lies 130 meV per atom below the crystal. That structure has a formation energy of 0.000 eV per atom and 20.2 Å³ per atom, and is listed with 2 atoms in its primitive cell. On its own mesh of k-points, that structure's gap is 0.8 eV in r²SCAN (a full calculation, which looks between those k-points, may find it up to 1 eV narrower, or closed).", "No moments survive from a start with parallel spins.", "The band gap is indirect, from Γ to a point near k = (0, 0, 0.3). At their nearest, the two edges' k-points lie 0.19 Å⁻¹ apart. The least direct gap lies at Γ. Here k is in the reciprocal axes of the conventional cell."]}, "run_times": {"relaxation_and_ground_state": ["The learned potential PET-MAD, first guess at the structure, which DFT may not use (46 atoms): 13 s on 4 vCPUs (Intel Xeon).", "r²SCAN single point, 2 runs (46 atoms): 11 s (36 k-points) and 16 s (16 k-points, spin-polarised) on 16 vCPUs (AMD EPYC).", "r²SCAN relaxation (46 atoms, 16 k-points, 5 steps): 14 s on 16 vCPUs (AMD EPYC).", "r²SCAN single point with band energies, 3 runs (46 atoms, 16 k-points): from 23 s (bands at 21 k-points) to 36 s (bands at 52 k-points) on 16 vCPUs (AMD EPYC), summing to 84 s.", "Together these used 34 vCPU-minutes."]}}